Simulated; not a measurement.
{"formula": "Nb6TeSe2", "space_group": "C2/m", "property": "electric field gradients and quadrupole couplings", "method": {"name": "r²SCAN+rVV10", "program": "dft", "known_error": "In our tests on 74 crystals, 83 quadrupole couplings of various elements lay typically 10% from the measured ones, and within 25% four times in five, though small ones can be far off."}, "notes": ["The gradients are for atoms at rest. Vzz is the tensor's principal value of largest size. A coupling is the size of eQVzz/h, for the isotope's tabulated quadrupole moment Q (Stone, IAEA, INDC(NDS)-0833, 2021). A site's number counts its element's sites in the structure's order.", "Spin–orbit coupling is left out, which can move the gradients at and beside Te. In our tests it moved some heavy elements' by next to nothing, and Bi's in Bi₂Se₃ by over half."], "caution": "Some of these results are doubtful; see the notes after them.", "structure": {"cell": {"a": 14.502, "b": 4.826, "c": 10.359, "beta": 90.82}, "sites": [["Nb", "4i", 0.0823, 0, 0.2704], ["Nb", "4i", 0.0837, 0, 0.5761], ["Nb", "4i", 0.2489, 0, 0.4282], ["Nb", "4i", 0.2535, 0, 0.731], ["Nb", "4i", 0.4146, 0, 0.2678], ["Nb", "4i", 0.4173, 0, 0.5702], ["Te", "4i", 0.0876, 0, 0.8747], ["Se", "4i", 0.2467, 0, 0.1578], ["Se", "4i", 0.4195, 0, 0.8403]], "relaxed_in": "r²SCAN+rVV10", "starting_structure": "a guess, made by putting other elements into another crystal's structure, and relaxing or resizing it with learned potentials"}, "values": {"sites": {"Nb1": {"Vzz_1e21_V_per_m2": 1.41, "asymmetry": 0.48, "Vzz_axis": "at 65° to its shortest bond (to Se)", "isotope": "93Nb", "quadrupole_coupling_size_MHz": 10.9, "highest_NQR_line_MHz": 1.78}, "Nb2": {"Vzz_1e21_V_per_m2": 6.76, "asymmetry": 0.01, "Vzz_axis": "along c (along its bonds to Nb and Te)", "isotope": "93Nb", "quadrupole_coupling_size_MHz": 52.3, "highest_NQR_line_MHz": 8.72}, "Nb3": {"Vzz_1e21_V_per_m2": 5.03, "asymmetry": 0.06, "Vzz_axis": "along c (along its bonds to Nb and Se)", "isotope": "93Nb", "quadrupole_coupling_size_MHz": 38.9, "highest_NQR_line_MHz": 6.48}, "Nb4": {"Vzz_1e21_V_per_m2": -1.02, "asymmetry": 0.96, "Vzz_axis": "at 17° to its shortest bond (to Se)", "isotope": "93Nb", "quadrupole_coupling_size_MHz": 7.93, "highest_NQR_line_MHz": 1.22}, "Nb5": {"Vzz_1e21_V_per_m2": -1.15, "asymmetry": 0.22, "Vzz_axis": "along b", "isotope": "93Nb", "quadrupole_coupling_size_MHz": 8.87, "highest_NQR_line_MHz": 1.47}, "Nb6": {"Vzz_1e21_V_per_m2": 5.09, "asymmetry": 0.09, "Vzz_axis": "along c (along its bonds to Nb and Se)", "isotope": "93Nb", "quadrupole_coupling_size_MHz": 39.4, "highest_NQR_line_MHz": 6.56}, "Te": {"Vzz_1e21_V_per_m2": 11.1, "asymmetry": 0.35}, "Se1": {"Vzz_1e21_V_per_m2": 1.24, "asymmetry": 0.08}, "Se2": {"Vzz_1e21_V_per_m2": -1.11, "asymmetry": 0.85}}}, "ground_state": {"method": "r²SCAN+rVV10", "program": "dft", "energy_above_hull_meV_per_atom": 8, "magnetic_order": "none"}, "notes_on_the_results": {"notes": ["At Nb1, a coarser mesh of k-points changes the gradient by 8%.", "At Nb4, a coarser mesh of k-points changes the gradient by 11%.", "At Nb5, a coarser mesh of k-points changes the gradient by 9%.", "By Löwdin's projections, Nb2's d orbitals hold 4.27 electrons, and dxy + dx²−y² − (dxz + dyz)/2 − dz² is +0.01, with z along the axis of Vzz; Nb3's d orbitals hold 4.27 electrons, and dxy + dx²−y² − (dxz + dyz)/2 − dz² is +0.01, with z along the axis of Vzz; Nb6's d orbitals hold 4.27 electrons, and dxy + dx²−y² − (dxz + dyz)/2 − dz² is +0.01, with z along the axis of Vzz. These counts move charge from anions to cations, so they compare only between sites with like neighbours, and to about 0.03 electron. A positive imbalance makes Vzz more positive, but uneven p orbitals, which aren't counted, often outweigh it.", "At Te, Se1 and Se2, a coarser mesh of k-points may change the gradient by up to a quarter, or by 0.04 × 10²¹ V/m² where it is small.", "Where the asymmetry is near 1, Vzz's sign and axis say little."]}, "run_times": {"this_property": ["r²SCAN+rVV10 single point with electric field gradients, 2 runs (18 atoms): 14 s (240 k-points) and 28 s (588 k-points) on 16 vCPUs (AMD EPYC).", "r²SCAN+rVV10 single point (18 atoms, 240 k-points): 31 s on 16 vCPUs (Intel Xeon).", "Together these used 19 vCPU-minutes."]}}